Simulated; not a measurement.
{"formula": "Eu2AlSbO7", "space_group": "Imma", "property": "Mössbauer parameters", "of": {"nucleus": "121Sb"}, "method": {"name": "r²SCAN", "program": "dft", "known_error": "In our tests its isomer shifts missed 16 measured ones by 0.5 mm/s on average, and its quadrupole couplings missed 83 measured ones of various elements, three of them Sb's, by 10% in the median."}, "notes": ["The parameters are for atoms at rest. Velocities are for the γ ray of 37.13 keV. The coupling is eQVzz, for the ground level's tabulated quadrupole moment Q of −543 mb (Stone, IAEA, INDC(NDS)-0833, 2021).", "The hyperfine field rests on the calculated magnetic order, leaves out its orbital and dipolar parts, and isn't given as a value. At Sb in Pd₂MnSb it was 15% too large (Phys. Rev. C 13, OSTI 7362589).", "The isomer shift is against InSb, from the density at the nucleus by a straight line that is fitted to the measured shifts of 16 sites. In our tests that line put InSb itself at +0.47 mm/s, and not at zero. How well it ranks similar crystals hasn't been tested.", "Spin–orbit coupling is left out, which can move the gradients at and beside Eu and Sb. In our tests it moved some heavy elements' by next to nothing, and Bi's in Bi₂Se₃ by over half.", "The gradients are those of the magnetic state, whose order, uneven filling of the orbitals or slight distortion can give a site a gradient or an asymmetry that the structure's symmetry forbids.", "The remaining notes are on the crystal's structure and ground state.", "r²SCAN puts Eu's filled 4f levels too high, which narrows the gap of a compound of divalent Eu or closes it, and its volume can be 5% too small. It also binds trivalent Eu too weakly, by about 0.6 eV for each Eu atom beyond its usual error, in our test against measurement.", "The ground state's two gaps alone don't show whether spin–orbit coupling has inverted the bands.", "Beside the open 4f shell of trivalent Ce, Eu or Yb, the gap in r²SCAN usually opens at the 4f levels, and was 4 to 8 times too narrow in our tests on five oxides.", "r²SCAN can choose the wrong magnetic order, or give one to a crystal that really has none."], "caution": "The crystal's structure or ground state is in some doubt; see the notes after the results.", "values": {"sites": {"Sb": {"isomer_shift_mm_per_s": 8.04, "quadrupole_coupling_mm_per_s": -5.49, "Vzz_1e21_V_per_m2": 12.5, "asymmetry": 0.21, "Vzz_axis": "at 85° to its shortest bond (to O)", "contact_hyperfine_field_T": null}}}, "structure": {"cell": {"a": 7.198, "b": 7.271, "c": 10.166}, "sites": [["Eu", "4a", 0, 0, 0], ["Eu", "4c", 0.25, 0.25, 0.25], ["Al", "4d", 0.25, 0.25, 0.75], ["Sb", "4b", 0, 0, 0.5], ["O", "4e", 0, 0.25, 0.127], ["O", "4e", 0, 0.25, 0.4182], ["O", "4e", 0, 0.25, 0.8243], ["O", "16j", 0.2019, 0.0499, 0.6263]], "relaxed_in": "r²SCAN", "starting_structure": "a guess, made by putting other elements into another crystal's structure, and relaxing or resizing it with learned potentials"}, "ground_state": {"method": "r²SCAN", "program": "dft", "energy_above_hull_meV_per_atom": 0, "magnetic_order": "ferromagnetic"}, "notes_on_the_results": {"notes": ["At Sb the calculation gives a contact hyperfine field of +8.8 T, counted as positive along the crystal's net spin moment.", "By Löwdin's projections, Sb's valence shell holds 0.96 s and 1.74 p electrons, of which the p orbital along the axis of Vzz holds 0.57 electrons, and the two across it 0.59 each on average. These counts move charge from anions to cations, so they compare only between sites with like neighbours, and to about 0.03 electron. In our tests an imbalance of under 0.2 electron followed the gradient poorly. In a few test crystals an s electron was worth about −19 mm/s of shift, and a p electron +1.", "The remaining notes are on the crystal's structure and ground state.", "Its Eu has a moment of about 6 μB, which marks it as trivalent, or nearly so. The real trivalent ion has no moment in its ground state, since its orbital moment, which is left out here, cancels its spin. r²SCAN also puts its one empty majority-spin 4f level at or just above the Fermi level, which closes any real gap or makes it far too narrow."]}, "run_times": {"this_property": ["r²SCAN single point with electric field gradients, 2 runs (22 atoms, spin-polarised): 1.8 min (7×7×7 k-mesh) and 3.0 min (9×9×9 k-mesh) on 16 vCPUs (Intel Xeon).", "r²SCAN single point (22 atoms, 384 k-points, spin-polarised): 2.4 min on 16 vCPUs (Intel Xeon).", "Together these used 1.9 vCPU-hours."]}}